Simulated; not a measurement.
{"series": "Guests put into the same voids of amorphous Ir₄₅Ta₅₅, in which only the guest changes", "guest": "La", "host": "amorphous Ir₄₅Ta₅₅", "what": "One extra La atom, put in turn into each cell's roomiest void and the roomiest that lies 4.5 Å or more from that, and the lowest way that was found out of the place in which it comes to rest. That can be the site of a host atom, which it has pushed away. These are single hops, often uphill or with neighbours moving too, and not a path across the film.", "method": "Plane-wave PAW DFT in our DFT code, in neutral cells at the host's own lattice, with a Gaussian smearing of 0.1 eV and no vibrational terms. r²SCAN relaxed the atoms to about 0.025 eV/Å, and ran climbing-image elastic bands to 0.06, at the one k-point (¼, ¼, ¼) and without the program's default test that a top has only one unstable direction. Its energies are single points with a search for lower electronic states, on a shifted 2×2×2 mesh, with a smooth cutoff centred on 570 eV, and are extrapolated to no smearing. PBEsol and RPBE have the same structures, scaled to the host's volume in that functional, with no relaxation or search of their own, so a very low barrier can come out negative. They start from r²SCAN's state, or for a foreign guest from V to Ni afresh, with a moment on it.", "search": "The learned potential PET-MAD-S 1.6 let the guest fall, up to six times, to any lower state that it found within 2 Å or behind a barrier under 0.3 eV. It then pulled it in up to 16 directions until it rested in a well 2 Å or more away, and relaxed up to six of those paths. r²SCAN ran up to four of the lowest. From r²SCAN's start, another learned potential then made bands to up to 32 points around the guest, and r²SCAN ran up to three of the lowest. Where r²SCAN met a lower start, both searches proposed again from there, for up to six rounds in all. r²SCAN's lowest band from the last start that moves the guest 1.8 Å or more is given, with any that ends in a well preferred.", "definitions": "The solution energy is the cell's with the guest, less the host's and that of an atom of the guest's element. Where the host relaxed to a lower state once the guest was taken out, that state is the reference (host_settled_by_eV). The barrier is the path's top over its start, and the top over the element is the sum of those two. Any settling of the glass along the path counts in its top and end. An element's reference is its crystal, relaxed in each functional: double hexagonal close-packed La. A rate is (kT/h) exp(−barrier/kT), with that prefactor assumed, for a guest that is already at the start. It ignores the hop back, and so is no rate of diffusion. Neighbours lie within 0.45 Å of the sum of the two covalent radii. Charges and volumes are Bader's, and are null where the program warned of unstable basins at or beside the guest, and for Be, whose charges proved erratic. Moments are Hirshfeld's, and in a host that is otherwise no magnet a small one on the cell alone may be an artefact. atoms_near lists those within 3.6 Å of the guest, by their x, y and z from it in Å. band is at the one k-point, and gives each image's distance of the guest from its start in Å, and its energy in eV. Of the other bands, an unfinished one was usually stopped as too high, so its top is no saddle, and one to no well ends under 0.05 eV below its top. band's_warnings are the program's own codes. estimated_change_at_a_relaxed_volume_eV comes from the pressures and the bulk modulus, and isn't included in any value.", "lab_check": "This missed its check. In 16 scored cases in glasses of metals alone, the main method's mean barrier was on average 48% from the measured activation energy of diffusion (Hahn et al., 1987; Dörner and Mehrer, 1991; Sharma et al., 1994; Faupel et al., 2003; Rigoni et al., 2024), and too low in all, where our mark was 20%. So these single hops' barriers and rates shouldn't be taken for those of long-range diffusion. Changes between guests in one glass were off by a mean of 0.18 eV, or 65% of their measured size, and 8 of the 8 over 0.3 eV had the right sign. Ag's mean barrier in CuZr was 32% over a doubtful measurement that we had set aside beforehand. No solution energy was checked.", "known_errors": "Sites differ, so in nitrides and carbides a case's mean solution energy has a standard error of about 0.24 eV (34% of its typical size), and its mean barrier one of 0.23 eV (18%). In other hosts those are 0.16 eV (26%) and 0.18 eV (16%). A missed path leaves a barrier too high, and a missed site leaves a solution energy too high and usually its barrier too low. A settling of the glass that no run exposed counts as binding, and leaves a solution energy too low. The later rounds of the search lowered the first round's top by over 0.1 eV in 161 of 791 voids. In 5% of hops the motion across the top is chiefly the host's, so the barrier of the guest's own step may differ. In 15 cases, a search twice as hard from another seed moved 90 solution energies by a mean of 0.24 eV (31% of their mean size): 22 down and 14 up by over 0.1 eV, and at worst by 2.0. It moved 88 barriers by a mean of 0.29 eV (22% of their mean size): 22 down and 24 up by over 0.1 eV, and at worst by 2.5. It moved those 15 cases' mean barriers by a mean of 0.16 eV (12% of their mean size). Going from the one k-point to the mesh moved 1309 barriers of voids and vacancies by a mean of 0.05 eV (5% of their mean size), and a 3×3×3 mesh then moved 16 voids' barriers by a mean of 0.02 eV (1% of their mean size). VASP's r²SCAN, on the same structures, differed from 23 barriers by a mean of 0.005 eV (0.5% of their mean size). The test of a top's order left 13 voids' barriers unchanged, 12 of them in metallic glasses. Three more, in trial cells of nitrides, gave no comparison, as the repeat found a lower start. No larger cell was tried.", "the_host": {"cells": "3 periodic cells with no surface, chosen from four or five for a low energy and no strong Bragg peak, though so small a cell can be partly ordered or demixed. Learned potentials quenched them from the melt (NEP89, under 1 GPa, at about 40 and 100 K/ps; PET-MAD-S 1.6 at about 70 K/ps). The learned PET-MAD-S 1.6 annealed each briefly and kept whichever of 630 or more local disturbances, swaps of unlike atoms among them, lowered it, and r²SCAN relaxed it to about zero stress. Such a glass can still settle further, and a deposited film can be more porous, less pure or crystalline.", "atoms_in_a_cell": {"Ir": 45, "Ta": 55}, "in_r²SCAN_without_spin": {"density_g_cm3": 18.39, "one_cell's_rough_bulk_modulus_GPa": 260, "states_at_the_Fermi_level_per_eV_and_atom": 0.63, "mean_Bader_charges_e": {"Ta": 1.17}}}, "over_the_voids": {"solution_energy_eV": {"count": 6, "mean": {"r²SCAN": 2.04, "PBEsol": 1.57, "RPBE": 1.87}, "r²SCAN's_range": [1.05, 2.99], "r²SCAN's_standard_error": 0.34, "methods'_agreement_beyond_0.05_eV": {"on_each_member's_sign": {"agree": 6, "disagree": 0}, "on_each_pair's_order": {"agree": 13, "disagree": 0, "too_close_to_tell": 2}}}, "barrier_eV": {"count": 6, "mean": {"r²SCAN": 2.24, "PBEsol": 2.33, "RPBE": 2.15}, "r²SCAN's_range": [1.21, 2.97], "r²SCAN's_standard_error": 0.29, "methods'_agreement_beyond_0.05_eV": {"on_each_member's_sign": {"agree": 6, "disagree": 0}, "on_each_pair's_order": {"agree": 14, "disagree": 0, "too_close_to_tell": 1}}}, "top_over_the_element_eV": {"count": 6, "mean": {"r²SCAN": 4.28, "PBEsol": 3.9, "RPBE": 4.01}, "r²SCAN's_range": [3.0, 5.05], "r²SCAN's_standard_error": 0.32, "methods'_agreement_beyond_0.05_eV": {"on_each_member's_sign": {"agree": 6, "disagree": 0}, "on_each_pair's_order": {"agree": 12, "disagree": 1, "too_close_to_tell": 2}}}}, "voids": [{"cell": 1, "took_the_site_of_a_host_atom": "Ta", "doubts": ["Some of these results are doubtful; see the notes after them."], "solution_energy_eV": {"r²SCAN": 1.91, "PBEsol": 1.62, "RPBE": 1.83}, "barrier_eV": {"r²SCAN": 2.97, "PBEsol": 3.0, "RPBE": 2.91}, "top_over_the_element_eV": {"r²SCAN": 4.88, "PBEsol": 4.62, "RPBE": 4.74}, "end_over_start_eV": {"r²SCAN": 2.64, "PBEsol": 2.81, "RPBE": 2.59}, "log10_of_the_hop's_rate_per_s": {"100 °C": {"r²SCAN": -27.2, "PBEsol": -27.7, "RPBE": -26.4, "spread": 1.3}, "400 °C": {"r²SCAN": -9.1, "PBEsol": -9.3, "RPBE": -8.6, "spread": 0.7}}, "in_r²SCAN": {"start's_distance_from_the_void_Å": 1.9, "at_the_start": {"neighbours": {"Ir": {"count": 6, "shortest_Å": 2.94, "mean_Å": 3.22}, "Ta": {"count": 12, "shortest_Å": 3.02, "mean_Å": 3.51}}, "charge_e": 1.24, "volume_Å³": 19.3, "moment_μB": 0.0, "atoms_near": "Ir -0.51 1.34 -2.56; Ir -2.46 -0.72 1.59; Ta 2.79 0.68 -0.94; Ir 2.23 -1.91 0.84; Ir -0.64 -2.74 1.41; Ta -3.07 0.74 -0.56; Ta 1.04 2.75 1.30; Ta -2.21 -2.17 -0.95; Ta 0.60 -3.04 -1.04; Ta 1.82 -0.14 2.75; Ta -1.26 3.00 -0.61; Ir -2.14 2.06 1.59"}, "host_atoms_displaced_over_1_Å_at_the_start": {"Ir": 1, "Ta": 2}, "rise_in_the_cell's_pressure_on_insertion_GPa": 4.01, "estimated_change_at_a_relaxed_volume_eV": {"solution_energy": -0.33, "barrier": -0.12}, "at_the_top": {"neighbours": {"Ir": {"count": 8, "shortest_Å": 2.73, "mean_Å": 3.26}, "Ta": {"count": 8, "shortest_Å": 2.75, "mean_Å": 3.2}}, "charge_e": 0.9, "volume_Å³": 18.6, "moment_μB": 0.0, "atoms_near": "Ir 0.89 0.32 2.56; Ta 2.43 1.28 0.00; Ir -1.86 -2.02 0.39; Ta -0.81 1.71 -2.04; Ir -2.80 0.71 0.25; Ta 1.74 -1.69 -1.78; Ta -2.42 -0.71 -1.91; Ta 2.49 -1.59 1.46; Ta -1.95 -0.27 2.72; Ir 0.13 -0.47 -3.37; Ir -1.18 2.29 2.24; Ta 0.04 -2.22 2.62; Ir 0.38 -3.50 0.07"}, "moving_most_across_the_top": "Ir, 5.6 Å from the guest", "at_the_end": {"neighbours": {"Ir": {"count": 8, "shortest_Å": 2.71, "mean_Å": 3.2}, "Ta": {"count": 8, "shortest_Å": 2.78, "mean_Å": 3.22}}, "charge_e": 0.98, "volume_Å³": 18.3, "moment_μB": 0.0}, "jump_Å": 2.11, "neighbours_left_behind": 7, "other_atoms_that_moved_over_1_Å": ["Ta 1.7", "Ir 1.4", "Ir 1.3", "Ir 1.2"], "band": [[0.0, 0.0], [0.1, 0.07], [0.4, 0.48], [0.6, 1.15], [0.9, 1.91], [1.2, 2.41], [1.6, 2.7], [1.9, 2.89], [2.0, 2.91], [2.0, 2.8], [2.1, 2.7]], "moved_with_spin": false, "rise_in_the_cell's_pressure_from_start_to_top_GPa": 0.68}, "notes_on_the_results": {"doubts": ["The motion across the top is chiefly that of other atoms, so the barrier of the hopping atom's own step may differ."]}}, {"cell": 1, "took_the_site_of_a_host_atom": "Ir", "solution_energy_eV": {"r²SCAN": 2.99, "PBEsol": 2.58, "RPBE": 2.84}, "barrier_eV": {"r²SCAN": 1.85, "PBEsol": 2.02}, "top_over_the_element_eV": {"r²SCAN": 4.84, "PBEsol": 4.6, "RPBE": 4.5}, "end_over_start_eV": {"RPBE": 1.32}, "log10_of_the_hop's_rate_per_s": {"100 °C": {"r²SCAN": -12.1, "PBEsol": -14.4, "RPBE": -9.5, "spread": 4.9}, "400 °C": {"r²SCAN": -0.7, "PBEsol": -2.0, "RPBE": 0.7, "spread": 2.7}}, "in_r²SCAN": {"start's_distance_from_the_void_Å": 1.6, "at_the_start": {"neighbours": {"Ir": {"count": 6, "shortest_Å": 2.68, "mean_Å": 3.07}, "Ta": {"count": 7, "shortest_Å": 2.85, "mean_Å": 3.22}}, "charge_e": 0.88, "volume_Å³": 19.2, "moment_μB": 0.0, "atoms_near": "Ir 2.16 0.44 1.53; Ir -1.52 0.62 -2.16; Ir -0.47 0.22 2.67; Ta 2.32 -1.52 -0.67; Ta 1.35 0.74 -2.60; Ir -0.95 2.57 1.30; Ta -2.88 0.60 0.93; Ta -1.23 -2.06 -1.95; Ta -1.35 -2.36 1.90; Ta -0.28 3.04 -1.40; Ir 1.93 2.77 0.23"}, "host_atoms_displaced_over_1_Å_at_the_start": {"Ir": 1, "Ta": 1}, "rise_in_the_cell's_pressure_on_insertion_GPa": 3.98, "estimated_change_at_a_relaxed_volume_eV": {"solution_energy": -0.33, "barrier": -0.26}, "at_the_top": {"neighbours": {"Ir": {"count": 6, "shortest_Å": 2.75, "mean_Å": 2.9}, "Ta": {"count": 9, "shortest_Å": 2.95, "mean_Å": 3.53}}, "charge_e": 1.13, "volume_Å³": 18.6, "moment_μB": 0.0, "atoms_near": "Ir 2.16 -1.18 1.23; Ir -0.48 -1.19 2.51; Ir 2.40 1.44 0.46; Ir -1.84 -1.27 -1.92; Ta -0.88 1.22 -2.53; Ir -0.95 1.73 2.22; Ta 1.11 -1.23 -2.52; Ir -2.78 1.07 -0.80; Ta -2.87 -0.89 0.80; Ta 0.49 3.26 0.77"}, "moving_most_across_the_top": "Ir, 5.0 Å from the guest", "at_the_end": {"neighbours": {"Ir": {"count": 8, "shortest_Å": 2.75, "mean_Å": 3.11}, "Ta": {"count": 8, "shortest_Å": 3.1, "mean_Å": 3.48}}, "charge_e": 1.25, "volume_Å³": 18.7, "moment_μB": 0.0}, "jump_Å": 1.95, "neighbours_left_behind": 3, "other_atoms_that_moved_over_1_Å": ["Ta 2.2", "Ir 1.3", "Ir 1.2", "Ir 1.2"], "band": [[0.0, 0.0], [0.3, 0.59], [0.5, 1.46], [0.7, 1.65], [1.0, 1.47], [1.3, 1.51], [1.5], [1.6], [1.7, 1.6], [1.9, 1.4], [1.9, 1.4]], "other_bands'_tops_eV": ["1.67", "1.69", "1.74"], "moved_with_spin": false, "rise_in_the_cell's_pressure_from_start_to_top_GPa": 1.39}}, {"cell": 2, "solution_energy_eV": {"r²SCAN": 2.71, "PBEsol": 2.34, "RPBE": 2.55}, "barrier_eV": {"r²SCAN": 1.21, "PBEsol": 1.28, "RPBE": 1.15}, "top_over_the_element_eV": {"r²SCAN": 3.92, "PBEsol": 3.62, "RPBE": 3.7}, "end_over_start_eV": {"r²SCAN": 0.56, "PBEsol": 0.87, "RPBE": 0.52}, "log10_of_the_hop's_rate_per_s": {"100 °C": {"r²SCAN": -3.4, "PBEsol": -4.4, "RPBE": -2.7, "spread": 1.7}, "400 °C": {"r²SCAN": 4.1, "PBEsol": 3.6, "RPBE": 4.5, "spread": 0.9}}, "in_r²SCAN": {"start's_distance_from_the_void_Å": 0.7, "at_the_start": {"neighbours": {"Ir": {"count": 7, "shortest_Å": 2.66, "mean_Å": 3.03}, "Ta": {"count": 7, "shortest_Å": 2.64, "mean_Å": 3.13}}, "charge_e": 0.83, "volume_Å³": 17.7, "moment_μB": 0.0}, "host_atoms_displaced_over_1_Å_at_the_start": {"Ir": 2}, "rise_in_the_cell's_pressure_on_insertion_GPa": 4.32, "estimated_change_at_a_relaxed_volume_eV": {"solution_energy": -0.34, "barrier": -0.06}, "at_the_top": {"neighbours": {"Ir": {"count": 7, "shortest_Å": 2.51, "mean_Å": 3.25}, "Ta": {"count": 10, "shortest_Å": 2.75, "mean_Å": 3.43}}, "charge_e": 0.92, "volume_Å³": 19.5, "moment_μB": 0.0}, "moving_most_across_the_top": "Ta, 2.8 Å from the guest", "at_the_end": {"neighbours": {"Ir": {"count": 8, "shortest_Å": 2.55, "mean_Å": 3.38}, "Ta": {"count": 10, "shortest_Å": 2.69, "mean_Å": 3.41}}, "charge_e": 1.13, "volume_Å³": 19.8, "moment_μB": 0.0}, "jump_Å": 2.79, "neighbours_left_behind": 7, "other_atoms_that_moved_over_1_Å": ["Ta 1.8", "Ir 1.3"], "band": [[0.0, 0.0], [0.2, 0.16], [0.6, 0.58], [1.2, 0.69], [1.4, 0.68], [1.4, 0.95], [1.5, 1.22], [1.6], [1.9, 1.12], [2.2, 1.02], [2.8, 0.78]], "other_bands'_tops_eV": ["1.44", "1.64 (unfinished)", "2.21 (unfinished)", "4.26 (unfinished)"], "moved_with_spin": false, "rise_in_the_cell's_pressure_from_start_to_top_GPa": 0.33}}, {"cell": 2, "took_the_site_of_a_host_atom": "Ta", "solution_energy_eV": {"r²SCAN": 2.47, "PBEsol": 2.33, "RPBE": 2.26}, "barrier_eV": {"r²SCAN": 2.58, "PBEsol": 2.44, "RPBE": 2.49}, "top_over_the_element_eV": {"r²SCAN": 5.05, "PBEsol": 4.76, "RPBE": 4.75}, "end_over_start_eV": {"r²SCAN": 0.28, "PBEsol": 0.06, "RPBE": 0.26}, "log10_of_the_hop's_rate_per_s": {"100 °C": {"r²SCAN": -22.0, "PBEsol": -20.0, "RPBE": -20.8, "spread": 2.0}, "400 °C": {"r²SCAN": -6.2, "PBEsol": -5.1, "RPBE": -5.5, "spread": 1.1}}, "in_r²SCAN": {"start's_distance_from_the_void_Å": 2.3, "at_the_start": {"neighbours": {"Ir": {"count": 8, "shortest_Å": 2.95, "mean_Å": 3.16}, "Ta": {"count": 8, "shortest_Å": 3.08, "mean_Å": 3.31}}, "charge_e": 1.27, "volume_Å³": 18.2, "moment_μB": 0.0, "atoms_near": "Ir -1.08 2.70 -0.53; Ir -1.41 -2.40 -1.00; Ir -0.21 -0.80 2.84; Ir 0.01 1.37 -2.64; Ir 1.62 -2.55 -0.43; Ir -2.59 -0.89 1.37; Ta -2.74 0.32 -1.37; Ta 2.21 -1.21 1.79; Ta 2.89 -0.24 -1.27; Ta 1.48 2.75 -0.84; Ta -0.18 -3.06 1.25; Ta -2.20 1.89 1.76; Ir 0.43 2.89 1.81; Ta 2.89 1.54 1.14"}, "host_atoms_displaced_over_1_Å_at_the_start": {"Ta": 2}, "rise_in_the_cell's_pressure_on_insertion_GPa": 5.09, "estimated_change_at_a_relaxed_volume_eV": {"solution_energy": -0.48, "barrier": -0.07}, "at_the_top": {"neighbours": {"Ir": {"count": 7, "shortest_Å": 2.72, "mean_Å": 3.08}, "Ta": {"count": 9, "shortest_Å": 2.89, "mean_Å": 3.57}}, "charge_e": 1.27, "volume_Å³": 19.4, "moment_μB": 0.0, "atoms_near": "Ir -1.90 1.71 -0.92; Ir -1.07 -1.36 2.20; Ta 1.05 -1.10 -2.45; Ta 1.57 -1.91 1.52; Ir 1.06 0.46 2.73; Ir -1.13 2.37 1.68; Ir -0.96 0.46 -2.95; Ir 2.93 -1.19 -0.84; Ta 0.20 3.35 -0.30; Ta -3.26 0.75 1.25; Ir 1.04 -3.36 -0.69"}, "moving_most_across_the_top": "the guest", "at_the_end": {"neighbours": {"Ir": {"count": 8, "shortest_Å": 2.82, "mean_Å": 3.12}, "Ta": {"count": 9, "shortest_Å": 2.79, "mean_Å": 3.48}}, "charge_e": 1.2, "volume_Å³": 18.3, "moment_μB": 0.0}, "jump_Å": 2.34, "neighbours_left_behind": 6, "other_atoms_that_moved_over_1_Å": ["Ta 2.8", "Ir 2.4", "Ta 2.0", "Ta 1.8", "Ta 1.2"], "band": [[0.0, 0.0], [0.1, 0.06], [0.1, 0.42], [0.2, 2.23], [0.2, 2.18], [0.3, 2.2], [0.4, 2.5], [1.1, 2.73], [1.8, 2.56], [2.1, 1.32], [2.3, 0.1]], "other_bands'_tops_eV": ["5.33 (unfinished)"], "moved_with_spin": false, "rise_in_the_cell's_pressure_from_start_to_top_GPa": 0.37}}, {"cell": 3, "doubts": ["Some of these results are doubtful; see the notes after them."], "solution_energy_eV": {"r²SCAN": 1.05, "PBEsol": 0.32, "RPBE": 0.85}, "end_over_start_eV": {"PBEsol": 2.93, "RPBE": 2.85}, "log10_of_the_hop's_rate_per_s": {"100 °C": {"r²SCAN": -26.8, "PBEsol": -27.2, "RPBE": -25.0, "spread": 2.2}, "400 °C": {"r²SCAN": -8.9, "PBEsol": -9.1, "RPBE": -7.9, "spread": 1.2}}, "in_r²SCAN": {"start's_distance_from_the_void_Å": 1.5, "at_the_start": {"neighbours": {"Ir": {"count": 6, "shortest_Å": 2.73, "mean_Å": 3.04}, "Ta": {"count": 9, "shortest_Å": 2.88, "mean_Å": 3.34}}, "charge_e": 1.15, "volume_Å³": 18.4, "moment_μB": 0.0}, "host_atoms_displaced_over_1_Å_at_the_start": {"Ir": 5, "Ta": 3}, "rise_in_the_cell's_pressure_on_insertion_GPa": 2.92, "estimated_change_at_a_relaxed_volume_eV": {"solution_energy": -0.17, "barrier": -0.16}, "at_the_top": {"neighbours": {"Ir": {"count": 5, "shortest_Å": 3.11, "mean_Å": 3.36}, "Ta": {"count": 10, "shortest_Å": 2.74, "mean_Å": 3.31}}, "charge_e": 0.97, "volume_Å³": 21.1, "moment_μB": 0.0}, "moving_most_across_the_top": "Ta, 7.0 Å from the guest", "at_the_end": {"neighbours": {"Ir": {"count": 4, "shortest_Å": 3.01, "mean_Å": 3.26}, "Ta": {"count": 10, "shortest_Å": 2.72, "mean_Å": 3.26}}, "charge_e": 0.88, "volume_Å³": 20.8, "moment_μB": 0.0}, "jump_Å": 2.8, "neighbours_left_behind": 7, "other_atoms_that_moved_over_1_Å": ["Ir 2.6", "Ir 2.1", "Ta 1.9", "Ir 1.7", "Ir 1.6", "Ta 1.6", "Ta 1.5", "Ta 1.4", "Ir 1.3", "Ir 1.3"], "band": [[0.0, 0.0], [0.3, 0.85], [0.6, 1.92], [1.3, 2.03], [1.0, 2.02], [1.1, 1.49], [1.1, 2.24], [1.4, 2.54], [2.0, 2.33], [2.6, 2.92], [2.8, 2.83]], "moved_with_spin": false, "rise_in_the_cell's_pressure_from_start_to_top_GPa": 1.15}, "notes_on_the_results": {"doubts": ["The end lies under 0.05 eV below the top, on the band or in the single points, so the guest may fall straight back."]}}, {"cell": 3, "solution_energy_eV": {"r²SCAN": 1.09, "PBEsol": 0.24, "RPBE": 0.88}, "barrier_eV": {"r²SCAN": 1.9, "PBEsol": 2.25, "RPBE": 1.85}, "top_over_the_element_eV": {"r²SCAN": 3.0, "PBEsol": 2.49, "RPBE": 2.72}, "end_over_start_eV": {"r²SCAN": 0.28, "PBEsol": 0.37, "RPBE": 0.31}, "log10_of_the_hop's_rate_per_s": {"100 °C": {"r²SCAN": -12.8, "PBEsol": -17.5, "RPBE": -12.1, "spread": 5.4}, "400 °C": {"r²SCAN": -1.1, "PBEsol": -3.7, "RPBE": -0.7, "spread": 3.0}}, "in_r²SCAN": {"start's_distance_from_the_void_Å": 1.4, "at_the_start": {"neighbours": {"Ir": {"count": 7, "shortest_Å": 2.68, "mean_Å": 3.12}, "Ta": {"count": 11, "shortest_Å": 2.84, "mean_Å": 3.48}}, "charge_e": 1.11, "volume_Å³": 18.3, "moment_μB": 0.0, "atoms_near": "Ir -2.63 -0.35 -0.38; Ta 0.50 -1.09 2.58; Ta 2.74 -0.69 0.57; Ir -0.41 2.71 0.89; Ir 0.88 -2.87 0.25; Ir 1.13 -0.64 -2.76; Ta 0.73 2.21 -2.08; Ir -1.22 -2.28 -2.02; Ta -1.75 0.37 -2.77; Ir 2.23 2.56 0.23; Ir 3.01 0.84 -1.62; Ta 1.67 1.57 2.67"}, "host_atoms_displaced_over_1_Å_at_the_start": {"Ir": 4, "Ta": 3}, "rise_in_the_cell's_pressure_on_insertion_GPa": 2.3, "estimated_change_at_a_relaxed_volume_eV": {"solution_energy": -0.1, "barrier": -0.19}, "at_the_top": {"neighbours": {"Ir": {"count": 8, "shortest_Å": 2.76, "mean_Å": 3.15}, "Ta": {"count": 8, "shortest_Å": 3.02, "mean_Å": 3.49}}, "charge_e": 1.23, "volume_Å³": 18.8, "moment_μB": 0.0}, "moving_most_across_the_top": "Ir, 2.9 Å from the guest", "at_the_end": {"neighbours": {"Ir": {"count": 8, "shortest_Å": 2.78, "mean_Å": 3.11}, "Ta": {"count": 9, "shortest_Å": 2.8, "mean_Å": 3.4}}, "charge_e": 1.14, "volume_Å³": 18.1, "moment_μB": 0.0}, "jump_Å": 3.12, "neighbours_left_behind": 9, "other_atoms_that_moved_over_1_Å": ["Ir 3.3", "Ta 1.5", "Ir 1.4", "Ir 1.2", "Ir 1.1"], "band": [[0.0, 0.0], [0.2, 0.12], [0.5, 0.34], [0.9, 0.05], [1.3, 0.32], [1.6, 0.98], [2.2, 1.82], [2.6, 1.3], [2.8, 0.62], [3.1, 0.1], [3.1, 0.31]], "band's_warnings": ["neb_end_point"], "other_bands'_tops_eV": ["2.01", "2.33 (unfinished)"], "moved_with_spin": false, "rise_in_the_cell's_pressure_from_start_to_top_GPa": 1.58}}], "run_times": ["a search for paths on the learned potential PET-MAD-S 1.6 (101 atoms): 5,362 s on 16 vCPUs (Intel Xeon).", "r²SCAN relaxations and elastic bands in our DFT code, for a guest in a void, 9 runs (101 atoms): 39 to 186 s each on one H100.", "searches for saddles and their ends with a learned potential, and not DFT, 6 runs (101 atoms): 5 to 13 s each on one shared H100.", "searches for lower electronic states, and single points in r²SCAN, PBEsol and RPBE, in our DFT code, 7 runs (100 to 101 atoms): 60 to 220 s each on one H100.", "a search for paths on the learned potential PET-MAD-S 1.6, 2 runs (101 atoms): 2,132 to 2,801 s each on 4 vCPUs (AMD EPYC).", "r²SCAN relaxation of an element's crystal in our DFT code (4 atoms): 712 s on 8 vCPUs (AMD EPYC 9755).", "PBEsol relaxation of an element's crystal in our DFT code (4 atoms): 33 s on 8 vCPUs (AMD EPYC 9755).", "RPBE relaxation of an element's crystal in our DFT code (4 atoms): 28 s on 8 vCPUs (AMD EPYC 9755).", "searches for lower electronic states, and single points in r²SCAN, PBEsol and RPBE, in our DFT code, 2 runs (100 atoms): 58 to 59 s each on one H200."]}